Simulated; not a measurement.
{"formula": "Ca2CrNbO6", "space_group": "P2_1/c", "property": "core-level binding energy in X-ray photoemission", "of": {"line": "O 1s"}, "method": {"name": "HSE06 without the valence electrons' spin–orbit coupling, with a core electron taken out of one atom in a supercell of 80 atoms, and the valence electrons relaxed (ΔSCF)", "program": "dft", "known_error": "In our tests without moments, this calculation in HSE06 missed 25 measured lines of B to Ti by 0.45 eV on average, mostly on the low side."}, "notes": ["The spins were started in the crystal's antiferromagnetic order, but without its U.", "Counted from the valence band's top, an energy tells as much of that top as of the atom's charge, and a spectrum that is counted from the Fermi level would lie higher.", "The sites of O are numbered as the structure lists them, and a value without a site is the mean over its atoms.", "The energies are the calculation's own, with no measured line to set their scale. In the supercell, the DFT code's search for a lower state of the electrons was off. Satellites, vibrations and surfaces are left out.", "The remaining notes are on the crystal's structure and ground state.", "In our tests on oxides, the gap in r²SCAN with a U missed measured ones by 0.5 eV on average, and was about as often too wide as too narrow.", "r²SCAN+U can choose the wrong magnetic order, or give one to a crystal that really has none."], "structure": {"cell": {"a": 5.403, "b": 5.518, "c": 9.39, "beta": 124.93}, "sites": [["Ca", "4e", 0.2382, 0.0462, 0.7486], ["Cr", "2a", 0, 0, 0], ["Nb", "2d", 0.5, 0, 0.5], ["O", "4e", 0.1634, 0.2069, 0.4573], ["O", "4e", 0.2494, 0.7084, 0.4551], ["O", "4e", 0.3339, 0.0234, 0.25]], "relaxed_in": "r²SCAN+U (U = 1 eV on Cr)", "starting_structure": "a calculated one from the Open Quantum Materials Database"}, "values": {"binding_energy_from_the_valence_band_top_eV": 527.13, "binding_energy_from_the_valence_band_top_by_site_eV": {"O1": 527.14, "O2": 527.12, "O3": 527.14}, "counted_from": "the valence band's top"}, "ground_state": {"method": "r²SCAN+U", "program": "dft", "energy_above_hull_meV_per_atom": 0, "magnetic_order": "antiferromagnetic"}, "notes_on_the_results": {"notes": ["The same calculation in plain r²SCAN gives a mean of 529.04 eV. Part of that difference is the core's own, and alike in all of the element's crystals.", "The hole leaves the supercell charged. The DFT code adds 0.38 eV for its periodic images, with the electrons' permittivity of 5.6 to 5.7 that it gives in PBEsol+U."]}, "run_times": {"this_property": ["HSE06 single point (20 atoms, 24 k-points, spin-polarised): 39 s on 16 vCPUs (AMD EPYC).", "PBEsol+U DFPT permittivity and Born charges with their ground state (20 atoms, 90 k-points, further k-points of its own for the field's response, spin-polarised): 1.9 min on 16 vCPUs (AMD EPYC).", "pydefect, image-charge correction: 2 s on 4 vCPUs (AMD EPYC).", "HSE06 ΔSCF core-level binding energy from a ground state and a core-hole run, 3 runs (80 atoms, 6 k-points, spin-polarised): 29 to 31 min each on 32 vCPUs (AMD EPYC), summing to 91 min.", "r²SCAN+U single point (20 atoms, 24 k-points, spin-polarised): 18 s on 4 vCPUs (AMD EPYC).", "r²SCAN single point (20 atoms, 24 k-points, spin-polarised): 17 s on 4 vCPUs (AMD EPYC).", "r²SCAN ΔSCF core-level binding energy from a ground state and a core-hole run, 3 runs (80 atoms, 6 k-points, spin-polarised): 2.5 to 2.7 min each on 16 vCPUs (AMD EPYC), summing to 7.9 min.", "Together these used 51 vCPU-hours."]}}